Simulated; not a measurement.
{"formula": "Rh2PdSi2", "space_group": "P4/mbm", "property": "relaxed structure and formation energy", "method": {"name": "r²SCAN", "program": "dft", "known_error": "On alloys and other crystals with few anions or none in our tests, it missed measured formation enthalpies by 0.05 eV per atom and volumes by 1.5% on average. Its competing phases and elements may have used any of our builds. Put on one zero, their energies agreed within 0.13 meV per atom in nine of ten, but about one magnetic run in fifty ended in another state."}, "notes": ["A learned potential took the relaxation's first steps, and DFT finished it. No distortion of lower symmetry was looked for, except any that an order of spins or orbitals brings, so the crystal may be unstable against one.", "The hull is built from a list of measured and predicted phases of these elements, in the same method. Most of those were relaxed by a learned potential and then loosely by DFT, which in a few left the potential's cell as it was.", "In our tests the cohesive energies of 22 transition metals missed by 0.4 eV per atom on average, and a compound carries its elements' errors in proportion.", "The states at the Fermi level are averaged over about 0.1 eV.", "The formation energy is relative to fcc Rh, fcc Pd (ferromagnetic in r²SCAN, unlike the real metal; the moments lower that metal by about 10 meV per Pd atom) and diamond Si.", "Our list of phases has no other structure of this formula, so none was compared."], "values": {"formation_energy_eV_per_atom": -0.745, "energy_above_hull_meV_per_atom": 58, "cohesive_energy_eV_per_atom": 5.61, "band_gap_eV": 0.0, "states_at_fermi_level_per_eV_per_atom": 0.37, "unenhanced_sommerfeld_coefficient_mJ_per_K2_per_mol_of_atoms": 0.88, "density_g_per_cm3": 9.16, "volume_Å3_per_atom": 13.35, "magnetic_order": "none", "dimensions_of_bonding": 3, "is_polar": false, "nearest_neighbours_Å": {"Rh–Si": 2.44, "Pd–Si": 2.63}, "neighbours": {"Rh": "6 Si (2 at 2.44 and 4 at 2.48 Å), 3 Rh (2 at 2.79 and 1 at 2.82 Å) and 4 Pd at 3.00 Å", "Pd": "4 Si at 2.63 Å, 2 Pd at 2.79 Å and 8 Rh at 3.00 Å", "Si": "6 Rh (2 at 2.44 and 4 at 2.48 Å), 2 Pd at 2.63 Å and 2 Si at 2.79 Å"}, "lowest_mixture_of_other_formulas": [{"formula": "Rh3Si2", "space_group": "P-3m1", "share_of_atoms": 0.5, "formation_energy_eV_per_atom": -0.858, "structure_is_from": "the Materials Project"}, {"formula": "Pd2Si", "space_group": "P-62m", "share_of_atoms": 0.3, "formation_energy_eV_per_atom": -0.683, "structure_is_from": "the Materials Project"}, {"formula": "RhSi", "space_group": "Pnma", "share_of_atoms": 0.2, "formation_energy_eV_per_atom": -0.846, "structure_is_from": "the Materials Project"}], "energy_above_that_mixture_meV_per_atom": 58}, "structure": {"cell": {"a": 6.922, "c": 2.787}, "sites": [["Rh", "4g", 0.1439, 0.6439, 0], ["Pd", "2b", 0, 0, 0.5], ["Si", "4h", 0.348, 0.848, 0.5]], "relaxed_in": "r²SCAN", "before_relaxation": {"source": "a calculated one from the Alexandria database", "space_group": "P4/mbm", "cell": {"a": 6.974, "c": 2.815}, "sites": [["Rh", "4g", 0.1442, 0.6442, 0], ["Pd", "2b", 0, 0, 0.5], ["Si", "4h", 0.3477, 0.8477, 0.5]]}}, "notes_on_the_results": {"notes": ["No lower state came from starting with parallel spins."]}, "run_times": {"relaxation_and_ground_state": ["The learned potential PET-MAD, first guess at the structure, which DFT may not use (10 atoms): 14 s on 4 vCPUs (AMD EPYC).", "r²SCAN single point, 5 runs (10 atoms): from 7 s (252 k-points, light settings) to 17 s (600 k-points) on 4 vCPUs (AMD EPYC), summing to 62 s.", "r²SCAN relaxation (10 atoms, 288 k-points, 5 steps): 16 s on 4 vCPUs (AMD EPYC).", "r²SCAN single point with band energies (10 atoms, 350 k-points, bands at 165 k-points): 9 s on 16 vCPUs (AMD EPYC).", "Together these used 8.5 vCPU-minutes."]}}